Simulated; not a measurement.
{"formula": "AlRhSe3", "space_group": "Pnma", "property": "spin–orbit splittings at the band edges", "method": {"name": "r²SCAN with spin–orbit coupling", "program": "dft", "known_error": "In our tests on 11 semiconductors with no atom heavier than tellurium, r²SCAN's split-off energies were typically 5% under the measured ones (in Carrier and Wei, arXiv:cond-mat/0403409), while its gaps are usually too narrow, and its spin splittings have had only one test against measurement (Sakano et al., arXiv:1205.3005)."}, "notes": ["The bands, and so the gap, were made self-consistent with spin–orbit coupling, with no atom moved.", "The crystal has an inversion, which with time reversal keeps every level twofold, so no band's spins are split.", "The remaining notes are on the crystal's structure and ground state.", "The gap in r²SCAN is typically 20 to 30% too narrow, by our tests."], "values": {"r²SCAN_gap_without_the_coupling_eV": 1.37, "r²SCAN_gap_with_the_coupling_eV": 1.34, "valence_top_at": "Γ", "conduction_bottom_at": "Γ", "valence_spin_splitting_meV": 0, "valence_spin_splitting_coefficient_α_eV_Å": 0, "conduction_spin_splitting_meV": 0, "conduction_spin_splitting_coefficient_α_eV_Å": 0}, "structure": {"cell": {"a": 10.104, "b": 3.773, "c": 12.385}, "sites": [["Al", "4c", 0.2363, 0.25, 0.2066], ["Rh", "4c", 0.4062, 0.25, 0.8918], ["Se", "4c", 0.2624, 0.25, 0.396], ["Se", "4c", 0.4056, 0.25, 0.6839], ["Se", "4c", 0.4322, 0.25, 0.0925]], "relaxed_in": "r²SCAN", "starting_structure": "a guess, made by putting other elements into another crystal's structure, and relaxing or resizing it with learned potentials"}, "ground_state": {"method": "r²SCAN", "program": "dft", "energy_above_hull_meV_per_atom": 2, "magnetic_order": "none"}, "notes_on_the_results": {"notes": ["Without the coupling, neither edge is a threefold level that lies clear of the other bands, so no split-off energy is given."]}, "run_times": {"this_property": ["r²SCAN+SOC single point with band energies (20 atoms, 20 k-points, with a search for the band edges over many further k-points): 26 s on 16 vCPUs (AMD EPYC)."]}}